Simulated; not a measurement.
{"formula": "Na2SO4", "space_group": "Cmcm", "property": "electronic permittivity and Born charges", "method": {"name": "HSE06 perturbation theory, with the ions held, on the structure from r²SCAN", "program": "dft", "known_error": "In our tests of HSE06 on 19 crystals without moments, the electronic permittivity was typically 2% from the measured one, and at worst 35% too low."}, "notes": ["The indices and the reflectance, at normal incidence, hold well below the gap and above the vibrations, and the polarisability is by Clausius and Mossotti's relation. A single permittivity is a mean over directions, and the single index and the reflectance follow from the mean electronic permittivity. The principal indices are listed lowest first, and the birefringence is their spread.", "Tensors have x along a and y in the plane of a and b, and a Born tensor is that of the atom at its site's listed position, with a row for each direction of the field. An element's sites are numbered in the structure's order.", "The structure's stability wasn't tested in HSE06.", "The remaining notes are on the crystal's structure and ground state.", "The gap in r²SCAN is typically 20 to 30% too narrow, by our tests."], "values": {"electronic_permittivity": 2.18, "refractive_index": 1.48, "principal_refractive_indices": [1.477, 1.478, 1.479], "birefringence": 0.002, "reflectance_below_the_gap": 0.037, "electronic_polarisability_Å3_per_formula_unit": 5.82, "electronic_permittivity_tensor": [[2.19, 0, 0], [0, 2.18, 0], [0, 0, 2.18]], "born_charges_e": [{"site": "Na1", "mean": 1.15, "tensor": [[1.21, 0, 0], [0, 1.17, 0.12], [0, -0.1, 1.06]]}, {"site": "Na2", "mean": 1.11, "tensor": [[1.09, 0, 0], [0, 1.1, 0], [0, 0, 1.14]]}, {"site": "S", "mean": 3.26, "tensor": [[3.17, 0, 0], [0, 3.25, 0], [0, 0, 3.37]]}, {"site": "O1", "mean": -1.37, "tensor": [[-0.95, 0, 0], [0, -1.36, -0.51], [0, -0.55, -1.78]]}, {"site": "O2", "mean": -1.39, "tensor": [[-1.78, 0.53, 0], [0.5, -1.39, 0], [0, 0, -1.01]]}]}, "measured": ["Measured on Na2SO4 (thenardite, Fddd): refractive index 1.48 (at 589 nm, mean index).", "Measured on Na2SO4 (thenardite): refractive index 1.477 (single crystal, at 589 nm, optically anisotropic).", "Measured on Na2SO4 (orthorhombic, Fddd): refractive index 1.484.", "Measured on Na2SO4 (thenardite, Fddd): size of the birefringence 0.013.", "Measured on Na2SO4 (thenardite, Fddd): size of the birefringence 0.015 (single crystal, at 589 nm)."], "structure": {"cell": {"a": 5.599, "b": 8.876, "c": 6.934}, "sites": [["Na", "4a", 0, 0, 0], ["Na", "4c", 0, 0.3112, 0.25], ["S", "4c", 0, 0.65, 0.25], ["O", "8f", 0, 0.2541, 0.5767], ["O", "8g", 0.216, 0.5517, 0.25]], "relaxed_in": "r²SCAN", "starting_structure": "a measured one from the Crystallography Open Database"}, "ground_state": {"method": "r²SCAN", "program": "dft", "energy_above_hull_meV_per_atom": 0, "magnetic_order": "none"}, "run_times": {"this_property": ["HSE06 single point (14 atoms, 16 k-points): 11 s on 16 vCPUs (Intel Xeon).", "HSE06 DFPT permittivity and Born charges with their ground state (14 atoms, 16 k-points, further k-points of its own for the field's response): 19 s on 16 vCPUs (AMD EPYC).", "Together these used 8.0 vCPU-minutes."]}}